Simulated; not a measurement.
{"formula": "CaRuN3", "space_group": "P2/m", "property": "relaxed structure and formation energy", "method": {"name": "r²SCAN", "program": "dft", "known_error": "On compounds other than oxides and halides in our tests, it missed measured formation enthalpies by 0.06 eV per atom and volumes by 1.6% on average. Its competing phases and elements may have used any of our builds. Put on one zero, their energies agreed within 0.13 meV per atom in nine of ten, but about one magnetic run in fifty ended in another state."}, "notes": ["DFT took every step of the relaxation. No distortion of lower symmetry was looked for, except any that an order of spins or orbitals brings, so the crystal may be unstable against one.", "The hull is built from a list of measured and predicted phases of these elements, in the same method. Most of those were relaxed by a learned potential and then loosely by DFT, which in a few left the potential's cell as it was.", "In our tests the cohesive energies of 22 transition metals missed by 0.4 eV per atom on average, and a compound carries its elements' errors in proportion.", "The states at the Fermi level are averaged over about 0.1 eV.", "A label such as N1 counts that element's sites, in the structure's order.", "The formation energy is relative to fcc Ca, hcp Ru and N₂ molecules.", "Our list of phases has no other structure of this formula, so none was compared."], "structure": {"cell": {"a": 5.562, "b": 3.322, "c": 7.259, "beta": 108.75}, "sites": [["Ca", "2m", 0.1835, 0, 0.8144], ["Ru", "2n", 0.3202, 0.5, 0.1925], ["N", "1b", 0, 0.5, 0], ["N", "1e", 0.5, 0.5, 0], ["N", "2n", 0.2438, 0.5, 0.4215], ["N", "2n", 0.295, 0.5, 0.5953]], "relaxed_in": "r²SCAN", "before_relaxation": {"source": "a calculated one from the Alexandria database", "space_group": "P2/m", "cell": {"a": 5.618, "b": 3.342, "c": 7.322, "beta": 108.76}, "sites": [["Ca", "2m", 0.1822, 0, 0.8148], ["Ru", "2n", 0.3221, 0.5, 0.1924], ["N", "1b", 0, 0.5, 0], ["N", "1e", 0.5, 0.5, 0], ["N", "2n", 0.2424, 0.5, 0.4221], ["N", "2n", 0.2958, 0.5, 0.5962]]}}, "values": {"formation_energy_eV_per_atom": -0.357, "energy_above_hull_meV_per_atom": 58, "cohesive_energy_eV_per_atom": 4.91, "band_gap_eV": 0.0, "states_at_fermi_level_per_eV_per_atom": 0.39, "unenhanced_sommerfeld_coefficient_mJ_per_K2_per_mol_of_atoms": 0.92, "density_g_per_cm3": 4.79, "volume_Å3_per_atom": 12.7, "magnetic_order": "none", "dimensions_of_bonding": 3, "is_polar": false, "nearest_neighbours_Å": {"N–N": 1.2, "Ru–N": 1.84, "Ca–N": 2.48}, "neighbours": {"Ca": "8 N (6 at 2.48 to 2.55 and 2 at 2.95 Å) [CaN₈ cube; 2 more N at 3.41 Å]", "Ru": "4 N (3 at 1.84 to 1.96 and 1 at 2.20 Å) [RuN₄ square, uneven bonds, angles 80 to 103°]", "N1": "2 Ru at 1.88 Å (180° apart) and 4 Ca at 2.55 Å", "N2": "2 Ru at 1.96 Å (180° apart) and 4 Ca at 2.48 Å", "N3": "1 N at 1.20 Å, 1 Ru at 1.84 Å (N–N–Ru 154°) and 2 Ca at 2.95 Å", "N4": "1 N at 1.20 Å, 1 Ru at 2.20 Å (N–N–Ru 126°) and 2 Ca at 2.51 Å"}, "shortest_distances_of_other_pairs_Å": {"Ca–Ru": 3.09, "Ca–Ca": 3.32, "Ru–Ru": 3.32}, "lowest_mixture_of_other_formulas": [{"formula": "Ca3RuN3", "space_group": "Cmcm", "share_of_atoms": 0.467, "formation_energy_eV_per_atom": -0.874, "structure_is_from": "Alexandria"}, {"formula": "N2", "space_group": "Pa-3", "share_of_atoms": 0.4, "formation_energy_eV_per_atom": -0.016, "structure_is_from": "the Materials Project"}, {"formula": "Ru", "share_of_atoms": 0.133}], "energy_above_that_mixture_meV_per_atom": 58}, "notes_on_the_results": {"notes": ["Through its 8 N, Ca shares faces with 2 Ca, edges with 2 Ca and 6 Ru, and corners with 4 Ca. Through its 4 N, Ru shares edges with 6 Ca, and corners with 2 Ru (Ru–N–Ru 180°).", "No lower state came from starting with parallel or opposed spins."]}, "run_times": {"relaxation_and_ground_state": ["The learned potential PET-MAD, first guess at the structure, which DFT may not use (10 atoms): 20 s on 4 vCPUs (AMD EPYC).", "r²SCAN single point, 6 runs (10 atoms): from 12 s (72 k-points, spin-polarised) to 16 s (360 k-points, light settings) on 4 vCPUs (AMD EPYC), summing to 86 s.", "r²SCAN single point, 18 runs: from 8 s (10 atoms, 700 k-points) to 15 s (20 atoms, 168 k-points, spin-polarised, light settings) on 16 vCPUs (AMD EPYC), summing to 3.6 min.", "r²SCAN relaxation, 3 runs (10 atoms): from 8 s (120 k-points, 7 steps) to 14 s (280 k-points, 9 steps) on 16 vCPUs (AMD EPYC), summing to 34 s.", "r²SCAN single point with band energies (10 atoms, 336 k-points, bands at 452 k-points): 9 s on 16 vCPUs (AMD EPYC).", "Together these used 77 vCPU-minutes."]}}